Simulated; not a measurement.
{"formula": "Ti4Mn3Pt", "space_group": "Pmmm", "property": "electric field gradients and quadrupole couplings", "method": {"name": "r²SCAN", "program": "dft", "known_error": "These runs use the DFT code's usual PAW data, as the ground state did."}, "notes": ["The gradients are for atoms at rest. Vzz is the tensor's principal value of largest size. A coupling is the size of eQVzz/h, for the isotope's tabulated quadrupole moment Q (Stone, IAEA, INDC(NDS)-0833, 2021). A site's number counts its element's sites in the structure's order.", "Spin–orbit coupling is left out, which can move the gradients at and beside Pt. In our tests it moved some heavy elements' by next to nothing, and Bi's in Bi₂Se₃ by over half.", "We haven't compared a gradient at Pt with measurement, so the known error doesn't cover it.", "The gradients are those of the magnetic state, whose order, uneven filling of the orbitals or slight distortion can give a site a gradient or an asymmetry that the structure's symmetry forbids. Where it makes a site's atoms differ, the largest is given. An NQR line leaves out the hyperfine field of that order, which would split it.", "The remaining notes are on the crystal's structure and ground state.", "r²SCAN can give a metal moments that are too large, or that the real one lacks, and can choose the wrong order."], "values": {"sites": {"Ti1": {"Vzz_1e21_V_per_m2": -0.71, "asymmetry": 0.64, "isotope": "49Ti", "quadrupole_coupling_size_MHz": 4.22, "highest_NQR_line_MHz": 0.866}, "Ti2": {"Vzz_1e21_V_per_m2": 1.19, "asymmetry": 0.71, "isotope": "49Ti", "quadrupole_coupling_size_MHz": 7.13, "highest_NQR_line_MHz": 1.45}, "Ti3": {"Vzz_1e21_V_per_m2": 0.6, "asymmetry": 0.19, "isotope": "49Ti", "quadrupole_coupling_size_MHz": 3.61, "highest_NQR_line_MHz": 0.771}, "Mn1": {"Vzz_1e21_V_per_m2": 0.22, "asymmetry": 0.71, "isotope": "55Mn", "quadrupole_coupling_size_MHz": 1.74, "highest_NQR_line_MHz": 0.482}, "Mn2": {"Vzz_1e21_V_per_m2": -1.86, "asymmetry": 0.05, "isotope": "55Mn", "quadrupole_coupling_size_MHz": 14.9, "highest_NQR_line_MHz": 4.46}, "Pt": {"Vzz_1e21_V_per_m2": 24.5, "asymmetry": 0.11, "Vzz_axis": "along a"}}}, "structure": {"cell": {"a": 3.048, "b": 4.33, "c": 8.391}, "sites": [["Ti", "1a", 0, 0, 0], ["Ti", "1c", 0, 0, 0.5], ["Ti", "2r", 0, 0.5, 0.2347], ["Mn", "1f", 0.5, 0.5, 0], ["Mn", "2s", 0.5, 0, 0.2507], ["Pt", "1h", 0.5, 0.5, 0.5]], "relaxed_in": "r²SCAN", "starting_structure": "a calculated one from the Alexandria database"}, "ground_state": {"method": "r²SCAN", "program": "dft", "energy_above_hull_meV_per_atom": null, "magnetic_order": "ferrimagnetic"}, "notes_on_the_results": {"notes": ["By Löwdin's projections in the DFT code, Pt's d orbitals hold 8.88 electrons, and dxy + dx²−y² − (dxz + dyz)/2 − dz² is −0.06, with z along the axis of Vzz. These counts move charge from anions to cations, so they compare only between sites with like neighbours, and to about 0.03 electron. A positive imbalance makes Vzz more positive, but uneven p orbitals, which aren't counted, often outweigh it.", "The gradient at Pt is what is left of large parts that cancel.", "At Ti1, Ti2, Ti3, Mn1 and Mn2, a coarser mesh of k-points may change the gradient by up to a quarter, or by 0.04 × 10²¹ V/m² where it is small.", "The remaining notes are on the crystal's structure and ground state.", "We don't give the energy above the hull, which is in doubt."]}, "run_times": {"this_property": ["r²SCAN single point with electric field gradients (8 atoms, 3,458 k-points, spin-polarised): 2.5 min on 16 vCPUs (Intel Xeon).", "r²SCAN single point with electric field gradients on a coarser k-mesh as a check (8 atoms, 1,650 k-points, spin-polarised): 68 s on 16 vCPUs (Intel Xeon).", "r²SCAN single point (8 atoms, 704 k-points, spin-polarised): 61 s on 16 vCPUs (AMD EPYC).", "Together these used 75 vCPU-minutes."]}}